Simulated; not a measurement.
{"formula": "LuNbO4", "space_group": "C2/c", "property": "point defect", "of": {"defect": "interstitial Lu"}, "method": {"name": "r²SCAN supercell at one k-point, searched from several starting structures in PBEsol, corrected for its size, and set against HSE06's band edges", "program": "VASP 6.6.1, with our DFT code for the band edges and the permittivity, and pydefect 0.10.1 for the correction", "known_error": "This sort of defect wasn't checked systematically, but donors' levels deeper than 0.1 eV were 0.4 eV from measured ones on average, and anion vacancies' 0.6 eV; formation energies were 0.5 eV off for Schottky and Frenkel pairs, nearly all in halides, and a like calculation of neutral oxygen vacancies was 0.8 eV off."}, "notes": ["Charges from +3 to −3 were calculated, in a supercell of 60 atoms whose images lie 9.7 Å apart. There, at one mean-value k-point, away from Γ, VASP relaxed 19 defect structures with PBEsol, and then, with r²SCAN, the best at each charge that the defect held. A relaxation stops, often at its first step in the second functional, once it is predicted to gain under 4 meV more in the first or 8 meV in the second, and that gain is counted. One that runs out of steps may have up to 50 meV left. The size correction (after Kumagai and Oba) uses a static permittivity of 14 to 30 by axis.", "The remaining notes are on the crystal's structure and ground state.", "In a wide-gap oxide of Ti, V, Nb, Ta, Mo or W, the gap in r²SCAN is typically 0 to 15% below the measured edge of absorption, by our tests."], "caution": "Some of these results are doubtful; see the notes after them.", "values": {"host_band_gap_eV": 5.23, "stable_charges": null, "transition_levels": [{"charges": "+3/+2", "above_valence_band_eV": 3.42, "below_conduction_band_eV": 1.8}, {"charges": "+2/+1", "above_valence_band_eV": 3.81, "below_conduction_band_eV": 1.42}, {"charges": "+1/0", "above_valence_band_eV": 3.83, "below_conduction_band_eV": 1.4}, {"charges": "0/-1", "above_valence_band_eV": null, "below_conduction_band_eV": null}, {"charges": "-1/-2", "above_valence_band_eV": null, "below_conduction_band_eV": null}, {"charges": "-2/-3", "above_valence_band_eV": 5.09, "below_conduction_band_eV": 0.14}], "formation_energy_with_fermi_level_at_valence_band_top_eV": {"+3": -5.72, "+2": -2.3, "+1": 1.51, "0": 5.34, "-1": null, "-2": 14.74, "-3": 19.83}, "formation_energy_with_fermi_level_in_mid_gap_eV": 2.12, "growth_for_these_energies": {"favours_the_defect": "most", "chemical_potentials_from_elements_at_0_K_eV": {"Lu": -3.18}, "in_equilibrium_with": ["solid Lu₂O₃ from the Materials Project", "solid NbO from the Materials Project"]}, "opposite_growth": {"chemical_potentials_from_elements_at_0_K_eV": {"Lu": -8.79}, "in_equilibrium_with": ["O₂ gas at 1000 K and 1 bar", "solid Nb₂O₅ from the Materials Project"], "adds_to_formation_energy_eV": 5.61}, "unpaired_electrons": {"+3": 0, "+2": 1, "+1": 0, "0": 1, "-1": 0, "-2": 1, "-3": 0}, "capture_of_a_carrier": {"charge_before": 2, "captures": "hole", "zero_phonon_line_eV": 3.42, "relaxation_energy_eV": 0.5, "mean_phonon_energy_meV": 68, "huang_rhys_factor": 7.3, "classical_barrier_to_nonradiative_capture_eV": 4.29, "emission_peak_if_radiative_eV": 2.92, "emission_width_at_300_K_eV": 0.47}}, "structure": {"cell": {"a": 7.014, "b": 10.833, "c": 5.054, "beta": 132.17}, "sites": [["Lu", "4e", 0, 0.1282, 0.25], ["Nb", "4e", 0, 0.6097, 0.25], ["O", "8f", 0.1651, 0.2881, 0.6631], ["O", "8f", 0.2499, 0.0324, 0.793]], "relaxed_in": "r²SCAN", "starting_structure": "a calculated one from the Materials Project"}, "ground_state": {"method": "r²SCAN", "program": "our DFT code", "energy_above_hull_meV_per_atom": 0, "magnetic_order": "none"}, "notes_on_the_results": {"notes": ["Aligned by the mean electrostatic potential, HSE06's valence-band top lies 0.73 eV below r²SCAN's, and its conduction-band bottom 0.45 eV above r²SCAN's, whose gap is 4.04 eV with the supercell's settings. Unless it is said below, a deep level stays put while those edges move, so its depth changes by that edge's shift.", "At a charge of +3, it has 6 O at 2.11 to 2.22 Å. At a charge of +2, with one unpaired electron and 59% of the atoms' spin on two Nb, it has 6 O at 2.13 to 2.24 Å. At a charge of +1, it has 8 O at 2.16 to 2.56 Å. At a charge of 0, with one unpaired electron and 85% of the atoms' spin on three Nb, it has 8 O at 2.20 to 2.62 Å. At a charge of −2, with one unpaired electron and 80% of the atoms' spin on one Nb, it has 6 O at 2.15 to 2.25 Å.", "From its element at 0 K, whatever else that would form, it costs 3.18 eV less.", "At a charge of +2 the defect can capture a hole from the valence-band top, which frees 3.42 eV. The atoms then move, by 1.6 amu^½ Å in mass-weighted distance, and give 0.50 eV to phonons, so the emission peaks at 2.92 eV. Of that relaxation, 0.30 eV is the correction for the cell's size, mostly for the ions' polarisation beyond it. The motion and its forces are only those within the cell. By the forces that set off that motion, the phonons' mean energy is 68 meV, and so the Huang–Rhys factor is 7.3. That makes the band 0.43 eV wide at half its height in the cold, and 0.47 eV at 300 K. The two states' parabolas cross 4.3 eV up, which is the classical barrier to capture without light. Any error in HSE06's gap passes into these energies. Stiff modes rule the phonons' mean energy, so the Huang–Rhys factor is a lower bound. The hole is taken from its band's edge, though by this method it first traps itself in this crystal, by 0.30 eV, which would lower the zero-phonon line by as much. In our tests in GaN, this method's emission peaks were 0.15 to 0.9 eV too low.", "That near the conduction-band bottom, and at so high a charge, (−2/−3) may not lie in the gap at all, given the error of the correction for the cell's size.", "The closed shell at a charge of −1 came out unstable beside a stable open one, from whose structure it wasn't started. So a lower form or spin of it may have been missed, and its energy and levels aren't settled.", "These numbers aren't settled, and are only for information. The charges that came out stable are +3, +2, +1, 0, −2 and −3. With the Fermi level at the valence-band top, the formation energy came out at 10.26 eV at a charge of −1. Counted from the valence-band top, the runs put the level (0/−2) at 4.70 eV.", "O₂ is taken as no richer than at 1000 K and 1 bar, and all else is at 0 K. With the Fermi level less than 1.91 eV above the valence-band top its energy is below zero, so it would form until it had pushed the Fermi level back.", "The size correction reaches 1.5 eV, so the energy at a charge of +3 is less sure. The level (−2/−3) lies inside r²SCAN's own conduction band, and would leave the gap if it moved with that edge to HSE06's. By this method, the last electron at a charge of −3 is bound hardly more deeply, if at all, than one that traps itself in the perfect crystal, which gains 0.65 eV with its self-interaction avoided. So it may belong or pass to the host, and that charge may not be stable. The charge +1 is stable by only 0.01 eV, which is within this method's error, so it may not be stable at all. Its structure at a charge of −1 and −3 isn't described here, and may differ by bonds that are broken or made. Each charge's spin was chosen in PBEsol, at a k-point that splits degenerate levels, so a higher one may be the true one. Only its likeliest places were calculated, so a lower one may have been missed. Only the nearest neighbours are listed, so longer bonds may be left out. In such a compound of Nb, HSE06's gap may be too wide as well as too narrow, and the levels' depths err with it. The edges' error also passes into the formation energies of charged states, and of those with a shallow or localised carrier."]}, "run_times": {"this_property": ["Our DFT code, r²SCAN single point (12 atoms, 75 k-points): 7 s on 4 vCPUs (AMD EPYC).", "Our DFT code, HSE06 single point with band energies (12 atoms, 45 k-points, bands at 6 k-points): 54 s on 16 vCPUs (AMD EPYC).", "Our DFT code, r²SCAN single point with band energies (12 atoms, 128 k-points, bands at 4 k-points): 8 s on 4 vCPUs (AMD EPYC).", "Our DFT code, r²SCAN DFPT Γ-point phonons, permittivity and Born charges with their ground state (12 atoms, 75 k-points, further k-points of its own for the field's response): 22 s on 16 vCPUs (AMD EPYC).", "pydefect, finite-size charge corrections, 25 runs: 2 to 4 s each on 4 vCPUs, summing to 65 s.", "Its runs, timed or not, include those on the perfect crystal, and any on an element, but not those behind its hull of competing phases."]}}